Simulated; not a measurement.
{"formula": "Mg4Zn3Ga4", "space_group": "P2/m", "property": "orbital make-up of the electronic states", "method": {"name": "r²SCAN, with Löwdin's projections of the states", "program": "our DFT code", "known_error": "In our tests on 61 crystals, our DFT code and VASP agreed within 0.05 eV on a centre and 1 point on a share nine times in ten, but another choice of orbitals often changes a share by 10 to 60% of itself, and typically moves a centre by 0.1 eV, or by 0.3 for an early metal's d and 0.7 for a metal's p."}, "notes": ["Our DFT code projects the states on free atoms' orbitals, made orthogonal by Löwdin's method, and our own script averages over energy, so counts and shares are approximate.", "A shell's centre is the mean energy of the middle 80% of its filled states, over all its element's atoms, and its marks are the means around their 10% and 90% points. Its count includes its share of the bonds, so a formally empty shell has one too.", "In our tests against measurement (in arXiv:1505.05245 and arXiv:2007.11150), r²SCAN put the d states of Zn and Cd 1.6 to 3.2 eV too high.", "Energies are from the Fermi level, and states are counted down to −17 eV. A shell may have gaps between its marks, so its centre is a mean and needn't be a level. Weight in a distant band can pull a mark far out, and the centre too.", "Densities of states are of both spins, and are converged to about 5%, except beside narrow peaks and in dips. Those at the Fermi level are averaged over about 0.1 eV, so beside a steep edge they take in its tail."], "caution": "Some of these results are doubtful; see the notes after them.", "structure": {"cell": {"a": 4.269, "b": 3.263, "c": 14.185, "beta": 98.45}, "sites": [["Mg", "2m", 0.1805, 0, 0.3611], ["Mg", "2m", 0.4465, 0, 0.8943], ["Zn", "1b", 0, 0.5, 0], ["Zn", "2n", 0.3622, 0.5, 0.7239], ["Ga", "2n", 0.092, 0.5, 0.1828], ["Ga", "2n", 0.2733, 0.5, 0.5472]], "relaxed_in": "r²SCAN", "starting_structure": "a calculated one from the Alexandria database"}, "values": {"filled_shells": {"Zn 3d": {"electrons_per_atom": 10.0, "centre_eV": -7.87, "lower_mark_eV": -8.2, "upper_mark_eV": -7.5}, "Ga 4s": {"electrons_per_atom": 1.4, "centre_eV": -6.71, "lower_mark_eV": -9.7, "upper_mark_eV": -2.0}, "Ga 4p": {"electrons_per_atom": 3.1, "centre_eV": -3.45, "lower_mark_eV": -7.6, "upper_mark_eV": -0.8}}, "states_at_the_fermi_level_per_eV_per_atom": 0.27, "mean_states_per_eV_per_atom_in_ranges_from_the_fermi_level": {"−1.5 to 0 eV": 0.29, "−0.3 to 0 eV": 0.3, "0 to 0.3 eV": 0.31, "0 to 1.5 eV": 0.32}, "shares_at_the_fermi_level_percent": {"Ga 4p": 43, "Ga 4s": 11, "Zn 3d": 1, "the rest": 45}, "states_at_the_fermi_level_per_eV_per_atom_of_its_element": {"Zn 3d": 0.009, "Ga 4s": 0.084, "Ga 4p": 0.32}}, "ground_state": {"method": "r²SCAN", "program": "our DFT code", "energy_above_hull_meV_per_atom": 69, "magnetic_order": "none"}, "notes_on_the_results": {"notes": ["Within 1.5 eV of the Fermi level the density of states, per eV and atom and averaged over about 0.1 eV, is highest (0.37) at +1.40 eV. Within 1.5 eV of the Fermi level it is lowest (0.27) at the Fermi level.", "The rest of the states lies in shells that aren't named, such as most elements' outer s, or in no orbital, as between the atoms. At the Fermi level it is so large that the named shells are a poor description. Most metals' empty p shells aren't projected on, so their neighbours' counts and shares take in part of that weight.", "The remaining notes are on the crystal's structure and ground state.", "The crystal's structure is within 0.1 Å of space group Cmmm.", "The crystal's relaxation began in space group P-1 with 11 atoms in the primitive cell, and ended within 0.03 Å of the higher symmetry of space group P2/m."]}, "run_times": {"this_property": ["Our DFT code, r²SCAN single point with density of states (11 atoms, 297 k-points, 1,600-point k-mesh for the density of states): 70 s on 16 vCPUs (AMD EPYC)."]}}